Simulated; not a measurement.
{"formula": "LaHPo", "space_group": "P-6m2", "property": "point defect", "of": {"defect": "Zr on La's site"}, "method": {"name": "r²SCAN supercell at one k-point, searched from several starting structures in PBEsol, corrected for its size, and set against HSE06's band edges", "program": "VASP 6.6.1, with our DFT code for the band edges and the permittivity, and pydefect 0.10.1 for the correction", "known_error": "Twenty donors' levels were 0.15 eV from measured ones on average, but the seven deeper than 0.1 eV were 0.4 off and the worst 1.4; formation energies were 0.5 eV off for Schottky and Frenkel pairs, nearly all in halides, and a like calculation of neutral oxygen vacancies was 0.8 eV off."}, "notes": ["Charges from +1 to −1 were calculated, in a supercell of 48 atoms whose images lie 11.4 Å apart. There, at one mean-value k-point, away from Γ, VASP relaxed ten defect structures with PBEsol, and then, with r²SCAN, the best at each charge that the defect held. A relaxation stops, often at its first step in the second functional, once it is predicted to gain under 4 meV more in the first or 8 meV in the second, and that gain is counted. One that runs out of steps may have up to 50 meV left. The size correction (after Kumagai and Oba) uses a static permittivity of 14.4 to 16.9 by axis.", "Only the nearest neighbours are listed, so longer bonds may be left out.", "The remaining notes are on the crystal's structure and ground state.", "Nearly all the compounds of Po from which the hull is built are copies of like elements' compounds, so a missing competing phase is likelier than usual.", "Without spin–orbit coupling, the gap in r²SCAN of a compound of Pb, Bi or Po can be far wider than the real one, as it is in PbTe and Bi₂Te₃.", "With spin–orbit coupling a gap in r²SCAN is usually too narrow, so it needn't be nearer the real one than the gap without."], "caution": "Some of these results are doubtful; see the notes after them.", "structure": {"cell": {"a": 4.294, "c": 4.568}, "sites": [["La", "1a", 0, 0, 0], ["H", "1c", "1/3", "2/3", 0], ["Po", "1f", "2/3", "1/3", 0.5]], "relaxed_in": "r²SCAN", "starting_structure": "a guess, made by putting other elements into another crystal's structure, with its cell estimated from like compounds, by learned potentials and a fit to DFT's volumes"}, "values": {"host_band_gap_eV": 2.23, "stable_charges": [1, 0], "transition_levels": [{"charges": "+1/0", "above_valence_band_eV": 2.22, "below_conduction_band_eV": 0.02}], "formation_energy_with_fermi_level_at_valence_band_top_eV": {"+1": -0.21, "0": 2.01, "-1": 4.56}, "formation_energy_with_fermi_level_in_mid_gap_eV": 0.91, "growth_for_these_energies": {"favours_the_defect": "most", "chemical_potentials_from_elements_at_0_K_eV": {"Zr": -0.48, "La": -1.67}, "in_equilibrium_with": ["H₂ gas at 1000 K and 1 bar", "solid La₂Po₃ (structure by analogy)", "solid ZrH₂ from the Materials Project"]}, "unpaired_electrons": {"+1": 0, "0": 1}}, "ground_state": {"method": "r²SCAN", "program": "our DFT code", "energy_above_hull_meV_per_atom": 0, "magnetic_order": "none"}, "notes_on_the_results": {"notes": ["Aligned by the mean electrostatic potential, HSE06's valence-band top lies 0.19 eV below r²SCAN's, and its conduction-band bottom 0.09 eV above r²SCAN's, whose gap is 1.95 eV with the supercell's settings. These values leave out spin–orbit coupling, which narrows the ground state's gap by 0.59 eV. Unless it is said below, a deep level stays put while those edges move, so its depth changes by that edge's shift.", "No negative state was found to be stable in the gap (though the crossing (0/−1) lies only 0.32 eV inside the conduction band).", "At a charge of +1, it has 3 H at 2.06 Å and 6 Po at 3.26 Å, where La had 3 H at 2.48 Å and 6 Po at 3.37 Å. At a charge of 0, with one unpaired electron and 81% of the atoms' spin on one Zr, it has 2 H at 2.05 Å and 6 Po at 3.12 to 3.35 Å, where La had 3 H at 2.48 Å and 6 Po at 3.37 Å (of which 1 H is now 3.11 Å away), and lies 0.3 Å off the site.", "Where Zr has a partly filled d or f shell, its levels are less sure, since r²SCAN misplaces such a shell. Much of the conduction-band bottom lies on La, whose 4f levels r²SCAN misplaces, so the defect's levels are less sure than usual.", "H₂ is taken as no richer than at 1000 K and 1 bar, and all else is at 0 K. With the Fermi level less than 0.21 eV above the valence-band top its energy is below zero, so it would form until it had pushed the Fermi level back."]}, "run_times": {"this_property": ["Our DFT code, r²SCAN single point (3 atoms, 135 k-points): 2 s on 4 vCPUs (Intel Xeon).", "Our DFT code, HSE06 single point with band energies (3 atoms, 135 k-points, bands at 4 k-points): 14 s on 16 vCPUs (AMD EPYC).", "Our DFT code, r²SCAN single point with band energies (3 atoms, 7×7×7 k-mesh, bands at 4 k-points): 3 s on 4 vCPUs (AMD EPYC).", "Our DFT code, r²SCAN DFPT Γ-point phonons, permittivity and Born charges with their ground state (3 atoms, 294 k-points, 384-point k-mesh for the field's response in a reduced basis, 1,440-point k-mesh for the sum of the electric susceptibility): 73 s on 4 vCPUs (AMD EPYC).", "pydefect, finite-size charge corrections, 10 runs: 2 to 3 s each on 4 vCPUs (AMD EPYC), summing to 22 s.", "Its runs, timed or not, include those on the perfect crystal, and any on an element, but not those behind its hull of competing phases."]}}